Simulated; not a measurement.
{"formula": "CdGa2TeSe3", "space_group": "P1", "property": "band gap", "method": {"name": "HSE06, without phonons or spin–orbit coupling, but for the values that name the coupling", "program": "dft", "known_error": "In our tests on 150 semiconductors to which it gave 1 to 4 eV, HSE06 missed the measured gap by 0.3 eV on average, and was up to about 1 eV too narrow in ionic ones."}, "notes": ["The change that spin–orbit coupling makes to the gap is from HSE06 made self-consistent with it.", "In our tests on 16 gaps under 4 eV, HSE06 with the coupling was 0.2 eV narrower than measured on average, and it can be 1 eV narrower in an ionic crystal."], "values": {"band_gap_eV": 2.18, "gap_type": "direct", "valence_top_at": "Γ", "conduction_bottom_at": "Γ", "least_direct_gap_eV": 2.18, "band_gap_with_spin_orbit_eV": 2.04, "least_direct_gap_with_spin_orbit_eV": 2.04}, "structure": {"cell": {"a": 5.832, "b": 5.925, "c": 6.81, "alpha": 114.19, "beta": 114.53, "gamma": 91.21}, "sites": [["Cd", "1a", 0, 0, 0], ["Ga", "1a", 0.5186, 0.4868, 1.0027], ["Ga", "1a", 0.7751, 0.2605, 0.514], ["Te", "1a", 0.4035, 0.8564, 0.2939], ["Se", "1a", 0.1476, 0.1279, 0.7324], ["Se", "1a", 0.6076, 0.593, 0.7304], ["Se", "1a", 0.8932, 0.4056, 0.2765]], "relaxed_in": "r²SCAN+rVV10", "starting_structure": "a calculated one from the Open Quantum Materials Database"}, "ground_state": {"method": "r²SCAN+rVV10", "program": "dft", "energy_above_hull_meV_per_atom": 10, "band_gap_eV": 1.75, "band_gap_with_spin_orbit_eV": 1.62, "magnetic_order": "none"}, "run_times": {"this_property": ["HSE06 single point with band energies (7 atoms, 4×4×4 k-mesh, bands at 2 k-points): 18 s on 16 vCPUs (AMD EPYC).", "HSE06 single point (7 atoms, 3×3×3 k-mesh): 6 s on 16 vCPUs (AMD EPYC).", "HSE06+SOC single point (7 atoms, 3×3×3 k-mesh): 61 s on 16 vCPUs (AMD EPYC).", "Together these used 23 vCPU-minutes."]}}